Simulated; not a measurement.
{"step": "Ru(PhEt)(chd)* → Ru(cyclo[C(CH2CH2)CHCHCHCHCH])(chd)* + H*", "covered_by": "CO*, 10 in the cell, or 5.9 a nm²", "abbreviations": {"PhEt": "ethylbenzene, C8H10", "chd": "1,3-cyclohexadiene, C6H8"}, "face": "Ru(10-15)", "about": "Part of a network of reactions for the thermal atomic layer deposition of Ru on itself. The slab was cut from the crystal at rev-vdW-DF2's lattice (a = 2.711, c = 4.276 Å), and is 7.2 Å thick, with its lowest 50% of atoms held. It has narrow (0001) terraces, between steps of both close-packed sorts. In rev-vdW-DF2's tests of this slab with Cl, CO and an adatom, a finer k-mesh than the energies' moved an energy of adsorption by up to 0.01 eV (0.6%), a wider cell (where the site was the same) by 0.01 eV (0.6%), and more held layers by 0.13 eV (7.0%), where the percentages are of those energies' mean size.", "method": "Plane-wave PAW DFT in our DFT code. rev-vdW-DF2 made the structures and vibrations, from starts that learned potentials proposed, and r²SCAN+rVV10, optB88-vdW and RPBE are single points on those structures. optB88-vdW is close kin to rev-vdW-DF2, so their agreement shows little. RPBE has no dispersion, so it binds large fragments too weakly, to the slab and to each other. A star marks what is adsorbed. Energies are electronic, with no zero-point energy unless they say so. PET-MAD ran with D3 dispersion. The slab is Ru100, with its lowest 50 atoms held, in a cell of 1.69 nm² by 25 Å, with a dipole correction. Its k-mesh is 2×2 shifted for structures and 2×2 shifted for energies, which are extrapolated from a Gaussian smearing of 0.2 eV. Each energy had a search for lower electronic states. rev-vdW-DF2's also tested for a magnet, and the other methods have spin only where it found one. In a bond or a structure the slab's atoms are marked (s) and the layer's (l), and z is from the slab's highest atom under the layer alone. Atoms count as bonded within 1.22 times the sum of their covalent radii plus 0.1 Å, and hollows of different stacking aren't told apart. Wavenumbers are with the slab held still, so by the reduced mass the stretch of a bond to one of its atoms is too low, by up to about half where that atom is much the lighter. The layer is held still too, so the stretch of a heavy atom's bond to one of its light atoms can be several times too low. The layer's copies are spectators, and whatever the equation names is added to them. Every structure has that same count, which stay whole on the slab but are arranged anew, and its energy is taken against the layer alone, as its own search arranged it, which needn't be the lowest way. What is added can squeeze the spectators into the rest of a small cell, which can cost more than on a wide face at this coverage. Only a metal atom that is added, bare or in a complex, may bond to spectators, and not if one of its ligands is their like. Any other bond to one counts as another species, and so as another step. Whether such a layer would form, or last at a process's temperature, isn't tested here. Each reactant and product is at its lowest found, in a cell of its own with the whole layer. But Ru(PhEt)(chd)* was sought by landing the free molecule, so a lower form may lie behind a barrier. A path may pass through such a form, and the values still count from the given one.", "the_layer_alone_in_rev-vdW-DF2": {"copies_by_their_bonds": {"C to 2 Ru": 10}}, "search": "The learned potential PET-MAD began 18 scans and 40 guesses with the bonds half made, tried tops in 112 further arrangements of the spectators, and refined the lowest. A further search put DFT's top on the clean face among the spectators. Another search began from a low pose of Ru(PhEt)(chd)* that DFT had relaxed, and DFT also tried pulling that apart. DFT tried only the lowest few paths, and a lower one may exist. Moves between sites, of the spectators too, are taken to be faster than the step.", "known_errors": ["Against 15 barriers of small molecules on Ru, Rh, Ir and NiAl, derived from measurements (three are those of functionals that match molecular beams, one of them RPBE), the mean absolute error was 0.41 eV (46% of the mean size) in rev-vdW-DF2, 0.50 (55%) in r²SCAN+rVV10, 0.35 (39%) in optB88-vdW and 0.16 (18%) in RPBE. On average rev-vdW-DF2 put the 7 from the gas 0.56 eV (77%) too low, the 5 splittings on the surface 0.29 eV (31%) too low and the 3 recombinations 0.28 eV (22%) too high. In rev-vdW-DF2, 29 differences between them of over 0.2 eV (0.87 on average) were 58% off, and 86% had the right sign. So rev-vdW-DF2 missed our pass mark (0.2 eV and 25%, with differences under 50% off and 85% right in sign). RPBE met it. Trends between faces are barely tested. No measured case had a halogen, a precursor or a large ligand, or was on Mo or a silicide.", "In all 26 whole reactions that were checked against tabulated enthalpies (of metal halides, carbonyls and RuO₄), all four methods put the way from the gaseous precursor to the film too far uphill, by a mean 1.6 to 1.9 eV a molecule (47% to 57% of the mean size). Their spread doesn't show this error, and how it's shared among the steps is unknown.", "That check is of clean faces. Among spectators only two values were checked, water's binding among O on Ru and CO's barrier to burning among O on Rh (with 0.44 of a layer, against the measured 0.5), and the mean absolute error was 0.18 eV (20% of the mean size) in rev-vdW-DF2, 0.33 (37%) in r²SCAN+rVV10, 0.18 (21%) in optB88-vdW and 0.27 (30%) in RPBE. These are too few for a pass.", "A lower arrangement may exist. A fragment that is no step's reactant has seldom had such a start.", "Of 161 random states and tops on covered faces, a search twice as long from another seed found one lower by over 0.1 eV for 29 (18%), by 1.12 eV at most, and only a higher one for 25. It found one for 1 of the 2 that had none.", "In 14 random cases with no spin in the narrower cells, VASP's r²SCAN+rVV10 gave the saddles' heights over their two ends within 0.008 eV of this program's on average (1.0% of their mean size), and 0.04 eV at worst."], "outcome": "The top is a saddle that was converged on DFT's forces, with a negative curvature along its mode. DFT relaxations from its two sides gave the structures before and after it. Those could stop at 0.05 eV/Å, so either may be a shelf and no true minimum.", "top_above_the_reactants_eV": {"covered": {"rev-vdW-DF2": 0.82, "r²SCAN+rVV10": 0.83, "optB88-vdW": 0.95, "RPBE": 1.08, "range": "0.26 eV, 28% of their mean size (0.13 eV without RPBE)"}, "clean": {"rev-vdW-DF2": 0.51, "r²SCAN+rVV10": 0.5, "optB88-vdW": 0.6, "RPBE": 0.62}}, "top_above_the_free_molecule_eV": {"covered": {"rev-vdW-DF2": -3.72, "r²SCAN+rVV10": -4.61, "optB88-vdW": -3.31, "RPBE": 1.63, "range": "6.24 eV, 188% of their mean size (1.30 eV without RPBE)", "signs": "differ, but only by RPBE's"}, "clean": {"rev-vdW-DF2": -5.03, "r²SCAN+rVV10": -5.71, "optB88-vdW": -4.78, "RPBE": -1.8}}, "rise_of_the_top_from_the_clean_face_eV": {"rev-vdW-DF2": 1.31, "r²SCAN+rVV10": 1.1, "optB88-vdW": 1.47, "RPBE": 3.42, "range": "2.32 eV, 127% of their mean size (0.37 eV without RPBE)", "signs": "agree"}, "entrance": "PET-MAD pressed the molecule through the layer onto the slab and lifted it off in several ways, and DFT relaxed only the highest point of the lowest one or two, with the height of its centre held and springs that keep its bonds from stretching far, which can raise it. A point whose layer then moved by over 0.8 Å is passed over, so the easiest way in may be lower. It lay 2.0 Å from the slab, and at -0.77 eV against the free molecule in rev-vdW-DF2. So no clear barrier over the gas was seen, but the potential may hide one further in. In rev-vdW-DF2 it takes 1.0 eV/Å to hold it there, so it's on a steep slope, and the top lies elsewhere. The layer moved by up to 0.8 Å in that relaxation, so a point further in may lie higher.", "rates": {"about": "By transition-state theory, at kT/h over the highest in free energy of the top and the two sides, with no tunnelling, diffusion or count of equivalent paths. Where two fragments meet, a constant is per site, and is to be multiplied by both coverages. The adsorbate's atoms vibrate harmonically on a rigid slab, with imaginary modes and those under 50 cm⁻¹ raised to that, which understates the entropy of what is loosely bound. They leave out the layer's own vibrations and the entropy of its arrangements. The products apart have no energy here, so no rise to them is counted.", "°C": [200, 300, 400], "forward": {"rev-vdW-DF2_zero_point_change_to_the_top_eV": -0.16, "rev-vdW-DF2_prefactor_over_the_top_at_300_°C_per_s": "2.4e+12", "log10_rate_constant_per_s": {"rev-vdW-DF2": [5.3, 6.6, 7.5], "r²SCAN+rVV10": [5.2, 6.5, 7.4], "optB88-vdW": [4.0, 5.5, 6.5], "RPBE": [2.6, 4.3, 5.6], "range": [2.7, 2.3, 1.9], "range_without_RPBE": [1.3, 1.1, 1.0]}}, "from_the_gas": {"about": "Of an ideal gas that is trapped at every collision, and then either leaves or takes this step, on 15 sites a nm². It assumes a free way to where the path begins, which may be a ready hole in the layer, so the real chance may be orders of magnitude lower.", "collisions_per_site_and_s_at_10_Pa": [4800.0, 4300.0, 4000.0], "log10_chance_per_collision_if_the_way_in_is_free": {"rev-vdW-DF2": [0.0, 0.0, 0.0], "r²SCAN+rVV10": [0.0, 0.0, 0.0], "optB88-vdW": [0.0, 0.0, 0.0], "RPBE": [-22.7, -20.0, -18.0], "range": [22.7, 20.0, 18.0], "range_without_RPBE": [0.0, 0.0, 0.0]}}}, "in_rev-vdW-DF2": {"apart": {"Ru(PhEt)(chd)*": "Ru to 5 Ru; C to 1 Ru (×8); C to 2 Ru", "H*": "H to 3 Ru"}, "along_the_path": {"before": {"eV_against_the_top_on_the_structures_mesh": -0.81, "parting_C2–H5_Å": 1.11, "bonded": "Ru to 5 Ru; C to 1 Ru (×8); C to 2 Ru"}, "top": {"eV_against_the_top_on_the_structures_mesh": 0.0, "parting_C2–H5_Å": 1.58, "bonded": "Ru to 5 Ru; C to 1 Ru (×9); H to 1 Ru; C to 2 Ru"}, "after": {"eV_against_the_top_on_the_structures_mesh": -0.27, "parting_C2–H5_Å": 2.28, "bonded": "Ru to 5 Ru; C to 1 Ru (×9); H to 3 Ru; C to 2 Ru"}}, "at_the_top": {"bonds_to_the_slab_Å": {"Ru1–Ru(s)": [2.55, 2.58, 2.59, 2.61, 2.62], "C2–Ru(s)": [2.25], "H5–Ru(s)": [1.75], "C9–Ru(s)": [2.19], "C10–Ru(s)": [2.32], "C12–Ru(s)": [2.21], "C14–Ru(s)": [2.23], "C16–Ru(s)": [2.18], "C18–Ru(s)": [2.3], "C20–Ru(s)": [2.16], "C22–Ru(s)": [2.5], "C32–Ru(s)": [2.35, 2.36]}, "own_bonds_Å": {"C2–C6": 1.52, "C6–C9": 1.51, "C9–C10": 1.43, "C10–C12": 1.45, "C12–C14": 1.42, "C14–C16": 1.48, "Ru1–H17": 1.97, "C9–C18": 1.42, "C16–C18": 1.47, "C20–C22": 1.43, "Ru1–C24": 2.16, "C22–C24": 1.44, "C24–C26": 1.52, "C26–C29": 1.53, "C20–C32": 1.44, "C29–C32": 1.52}, "bader_charge_e": -0.27, "bader_charges_e": {"Ru1": 0.23, "C2": -0.19, "C6": 0.04, "C9": -0.08, "C10": -0.1, "C12": -0.1, "C14": -0.11, "C16": -0.16, "C18": -0.12, "C20": -0.12, "C22": -0.12, "C24": -0.15, "C26": 0.04, "C29": 0.05, "C32": -0.19}, "work_function_eV": {"the_layer_alone": 6.59, "with_it": 5.01}, "wavenumbers_cm-1": "889i 86 95 106 120 122 131 138 168 181 194 194 254 259 265 278 298 309 332 341 366 410 416 435 488 511 522 542 550 566 623 705 718 761 777 780 816 826 836 858 873 878 880 884 899 913 930 935 948 964 996 1019 1042 1044 1058 1061 1085 1095 1112 1131 1160 1162 1179 1192 1247 1265 1266 1277 1298 1313 1330 1357 1372 1377 1394 1401 1409 1410 1438 1439 1450 1541 2568 2847 2884 2896 2912 2921 2956 2972 2980 2988 3033 3036 3045 3072 3084 3090 3096", "to_the_nearest_spectators_Å": ["H23–O(l) 2.18", "H11–O(l) 2.26", "H21–O(l) 2.32"], "structure_Å": "Ru1 0.00 0.00 0.51; C2 -3.27 -6.00 1.76; H3 -3.00 -7.03 2.03; H4 -4.37 -5.91 1.83; H5 -3.65 -5.56 0.29; C6 -2.58 -4.92 2.59; H7 -2.91 -5.02 3.65; H8 -1.49 -5.07 2.60; C9 -2.89 -3.53 2.10; C10 -4.22 -3.00 2.02; H11 -5.06 -3.65 2.26; C12 -4.44 -1.57 2.04; H13 -5.38 -1.19 2.45; C14 -3.36 -0.68 1.80; H15 -3.42 0.35 2.16; C16 -2.03 -1.22 1.44; H17 -1.20 -0.64 1.94; C18 -1.85 -2.67 1.64; H19 -0.82 -3.03 1.72; C20 1.72 2.66 1.87; H21 2.63 3.25 1.94; C22 1.78 1.24 2.06; H23 2.77 0.79 2.18; C24 0.61 0.52 2.51; H25 0.84 -0.43 3.01; C26 -0.43 1.40 3.20; H27 0.02 1.76 4.15; H28 -1.33 0.84 3.47; C29 -0.81 2.61 2.34; H30 -1.49 2.30 1.53; H31 -1.38 3.35 2.93; C32 0.43 3.29 1.76; H33 0.49 4.39 1.95; Ru(s) -0.70 1.16 -1.65; Ru(s) 0.62 -1.29 -1.64; Ru(s) -1.98 -1.12 -0.74; Ru(s) 1.22 2.22 -0.18; Ru(s) 2.51 -0.18 -0.19; Ru(s) -1.94 -5.72 -0.04; Ru(s) -3.24 -3.36 -0.05; Ru(s) -4.52 -0.97 -0.08; Ru(s) 0.03 4.59 -0.16; O(l) 4.49 -0.55 2.09; O(l) -6.78 -5.11 2.07; O(l) 4.59 2.55 0.93"}}, "notes": ["In RPBE the reactant lies above the free molecule at this structure, so barriers and rates from that state mean little there."], "doubts": ["Some of these results are doubtful; see the notes after them."], "notes_on_the_results": {"doubts": ["Ru(PhEt)(chd)* is 0.14 eV higher in rev-vdW-DF2 in the lowest pose found with no bond past the usual limit.", "Ru(PhEt)(chd)* has a ring that lies on the surface, and holds its Ru by only one carbon, so it's well on the way to splitting.", "Ru(PhEt)(chd)* on the clean face is 0.23 eV higher in rev-vdW-DF2 in the lowest pose found with no bond past the usual limit.", "Ru(PhEt)(chd)* on the clean face has a ring that lies on the slab, and holds its Ru by only one carbon, so it's well on the way to splitting.", "In rev-vdW-DF2 1 of 3 starts of Ru(PhEt)(chd)* on the clean face didn't stay as they were. The lowest of those became Ru(PhEt)* + chd*, 0.43 eV above the given state, which may be short-lived."]}, "run_times": ["a search for a fragment's layers with the learned potential PET-MAD (170 atoms): 7,143 s on 16 vCPUs (AMD EPYC).", "anneals by molecular dynamics, and relaxations with a learned potential, and not DFT (120 atoms): 60 s on one shared H100.", "relaxations with a learned potential, and not DFT (120 atoms): 2 s on one shared H100.", "rev-vdW-DF2 relaxation of a slab in our DFT code, 4 runs (120 atoms): 551 to 918 s each on 16 vCPUs (AMD EPYC, Intel Xeon).", "rev-vdW-DF2 single point on a slab in our DFT code, with a search for lower electronic states, 3 runs (120 to 153 atoms): 83 to 1,564 s each on 16 vCPUs (AMD EPYC, Intel Xeon).", "a search for a fragment's poses with the learned potential PET-MAD (133 atoms): 1,886 s on 16 vCPUs (AMD EPYC).", "a search for a step's saddles with the learned potential PET-MAD, 4 runs (133 to 153 atoms): 870 to 2,129 s each on 16 vCPUs (AMD EPYC, Intel Xeon).", "a search for a fragment's poses among spectators with the learned potential PET-MAD (153 atoms): 2,125 s on 16 vCPUs (Intel Xeon).", "rev-vdW-DF2 search for a saddle and its ends in our DFT code, with the learned potential PET-MAD choosing the steps, 5 runs (153 atoms): 1,257 to 7,149 s each on 16 vCPUs (AMD EPYC, Intel Xeon).", "r²SCAN+rVV10 single point on a slab in our DFT code, with a search for lower electronic states, 2 runs (120 to 153 atoms): 461 to 1,995 s each on 16 vCPUs (Intel Xeon).", "optB88-vdW single point on a slab in our DFT code, with a search for lower electronic states, 2 runs (120 to 153 atoms): 155 to 231 s each on 16 vCPUs (Intel Xeon).", "RPBE single point on a slab in our DFT code, with a search for lower electronic states, 2 runs (120 to 153 atoms): 59 to 88 s each on 16 vCPUs (AMD EPYC, Intel Xeon).", "rev-vdW-DF2 force constants of an adsorbate by finite differences in our DFT code, 6 runs (153 atoms): 1,408 to 4,095 s each on 16 vCPUs (AMD EPYC, Intel Xeon)."]}